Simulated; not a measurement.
{"formula": "Sn(SO4)2", "space_group": "C2/m", "property": "relaxed structure and formation energy", "method": {"name": "r²SCAN+rVV10", "program": "dft", "known_error": "On crystals of molecules or chains in our tests, it missed measured formation enthalpies by 0.07 eV per atom and volumes by 3% on average. Its competing phases and elements may have used any of our builds. Put on one zero, their energies agreed within 0.13 meV per atom in nine of ten, but about one magnetic run in fifty ended in another state."}, "notes": ["The values with spin–orbit coupling rest on a further run, with no atom moved. All the others leave it out.", "The hull is built from a list of measured and predicted phases of these elements, in the same method. Most of those were relaxed by a learned potential and then loosely by DFT, which in a few left the potential's cell as it was.", "A label such as O1 counts that element's sites, in the structure's order.", "The formation energy is relative to grey Sn, orthorhombic S₈ and O₂ molecules.", "The gap in r²SCAN+rVV10 is typically 20 to 30% too narrow, by our tests."], "values": {"formation_energy_eV_per_atom": -1.398, "energy_above_hull_meV_per_atom": 106, "cohesive_energy_eV_per_atom": 4.34, "band_gap_eV": 3.75, "gap_is_direct": true, "least_direct_gap_eV": 3.75, "density_g_per_cm3": 3.64, "volume_Å3_per_atom": 12.9, "magnetic_order": "none", "formation_energy_with_spin_orbit_eV_per_atom": -1.396, "band_gap_with_spin_orbit_eV": 3.76, "least_direct_gap_with_spin_orbit_eV": 3.76, "dimensions_of_bonding": 1, "is_polar": false, "nearest_neighbours_Å": {"S–O": 1.42, "Sn–O": 2.04}, "neighbours": {"Sn": "6 O (2 at 2.04 and 4 at 2.09 Å) [SnO₆ octahedron, angles 68 to 112°]", "S": "4 O (1 at 1.42, 1 at 1.50 and 2 at 1.53 Å)", "O1": "1 S at 1.50 Å and 1 Sn at 2.04 Å (S–O–Sn 141°)", "O2": "1 S at 1.42 Å", "O3": "1 S at 1.53 Å and 1 Sn at 2.09 Å (S–O–Sn 95°)"}, "lowest_mixture_of_other_formulas": [{"formula": "SnO(SO4)", "space_group": "C2/c", "share_of_atoms": 0.636, "formation_energy_eV_per_atom": -1.57, "structure_is_from": "Alexandria"}, {"formula": "SO3", "space_group": "P2_1/c", "share_of_atoms": 0.364, "formation_energy_eV_per_atom": -1.164, "structure_is_from": "the Materials Project"}], "energy_above_that_mixture_meV_per_atom": 24}, "measured": ["Measured on Sn(SO4)2 (phase not stated): formation enthalpy -389.4 kcal/mol (298 K).", "Measured on Sn(SO4)2 (phase not stated): formation enthalpy -1644.2 kJ/mol, or -1.5492 eV/atom (298 K)."], "structure": {"cell": {"a": 9.703, "b": 6.337, "c": 4.7, "beta": 100.81}, "sites": [["Sn", "2a", 0, 0, 0], ["S", "4i", 0.1976, 0, 0.6645], ["O", "4i", 0.1663, 0, 0.339], ["O", "4i", 0.3451, 0, 0.7613], ["O", "8j", 0.1202, 0.185, 0.7722]], "relaxed_in": "r²SCAN+rVV10", "before_relaxation": {"source": "a calculated one from the Alexandria database", "space_group": "C2/m", "cell": {"a": 10.692, "b": 7.162, "c": 4.729, "beta": 99.41}, "sites": [["Sn", "2a", 0, 0, 0], ["S", "4i", 0.1823, 0, 0.6573], ["O", "4i", 0.1549, 0, 0.3325], ["O", "4i", 0.3159, 0, 0.75], ["O", "8j", 0.1111, 0.1662, 0.768]]}}, "notes_on_the_results": {"notes": ["DFT reaches this structure both by itself and after a learned potential has taken the relaxation's first steps. No distortion of lower symmetry was looked for, except any that an order of spins or orbitals brings, so the crystal may be unstable against one.", "Through its 6 O, Sn shares edges with 2 S, and corners with 2 S. Through its 4 O, S shares an edge with 1 Sn, and a corner with 1 Sn.", "The strongest bonds, judged by their lengths, form chains, and the shortest contact between those is O–O at 2.94 Å.", "The crystal lies 106 meV per atom above another structure of this formula, one from the Materials Project in space group Pbca. That structure has a formation energy of −1.504 eV per atom and 12.5 Å³ per atom, and is listed with 88 atoms in its primitive cell. On its own mesh of k-points, that structure's gap is 3.7 eV in r²SCAN+rVV10.", "No moments survive from a start with parallel spins.", "The band gap is direct, at Γ."]}, "run_times": {"relaxation_and_ground_state": ["The learned potential PET-MAD, first guess at the structure, which DFT may not use (11 atoms): 16 s on 4 vCPUs (AMD EPYC).", "r²SCAN+rVV10 single point, 3 runs (11 atoms): from 6 s to 10 s (both of those: 60 k-points, spin-polarised) on 4 vCPUs, summing to 22 s.", "r²SCAN+rVV10 relaxation, 2 runs (11 atoms): 7 s (288 k-points, 2 steps) and 9 s (60 k-points, 12 steps) on 16 vCPUs (AMD EPYC).", "r²SCAN+rVV10 relaxation, 2 runs (11 atoms): 10 s (50 k-points, 5 steps) and 14 s (30 k-points, 9 steps) on 4 vCPUs.", "r²SCAN+rVV10 single point with band energies (11 atoms, 64 k-points, bands at 144 k-points): 8 s on 16 vCPUs (AMD EPYC).", "r²SCAN+rVV10 single point with band energies (11 atoms, 64 k-points, bands at 20 k-points): 8 s on 4 vCPUs (Intel Xeon).", "r²SCAN+rVV10+SOC single point with band energies (11 atoms, 50 k-points, bands at 11 k-points): 6 s on 16 vCPUs (AMD EPYC).", "Together these used 13 vCPU-minutes."]}}